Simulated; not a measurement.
{"formula": "Cs3Sr2CaF9", "space_group": "P-3m1", "property": "relaxed structure and formation energy", "method": {"name": "r²SCAN", "program": "dft", "known_error": "On oxides and halides in our tests, it missed measured formation enthalpies by 0.07 eV per atom and volumes by 1% on average. Its competing phases and elements may have used any of our builds. Put on one zero, their energies agreed within 0.13 meV per atom in nine of ten, but about one magnetic run in fifty ended in another state."}, "notes": ["A learned potential took the relaxation's first steps, and DFT finished it. No distortion of lower symmetry was looked for, except any that an order of spins or orbitals brings, so the crystal may be unstable against one.", "The hull is built from a list of measured and predicted phases of these elements, in the same method. Most of those were relaxed by a learned potential and then loosely by DFT, which in a few left the potential's cell as it was.", "A label such as Cs1 counts that element's sites, in the structure's order.", "The formation energy is relative to bcc Cs, fcc Sr (ferromagnetic in r²SCAN, unlike the real metal; the moments lower that metal by about 8 meV per Sr atom), fcc Ca and F₂ molecules.", "Our list of phases has no other structure of this formula, so none was compared.", "The gap of a halide in r²SCAN is typically 25 to 35% too narrow, by our tests."], "values": {"formation_energy_eV_per_atom": -3.694, "energy_above_hull_meV_per_atom": 13, "cohesive_energy_eV_per_atom": 4.74, "band_gap_eV": 7.46, "gap_is_direct": false, "least_direct_gap_eV": 7.49, "density_g_per_cm3": 4.25, "volume_Å3_per_atom": 20.46, "magnetic_order": "none", "dimensions_of_bonding": 3, "is_polar": false, "nearest_neighbours_Å": {"Ca–F": 2.25, "Sr–F": 2.38, "Cs–F": 3.29}, "neighbours": {"Cs1": "12 F (6 at 3.31 and 6 at 3.32 Å) [CsF₁₂ cuboctahedron]", "Cs2": "12 F (3 at 3.29 and 9 at 3.31 Å) [CsF₁₂ cuboctahedron]", "Sr": "6 F (3 at 2.38 and 3 at 2.39 Å) [SrF₆ octahedron]", "Ca": "6 F at 2.25 Å [CaF₆ octahedron]", "F1": "2 Sr at 2.38 Å (180° apart) and 4 Cs at 3.31 Å", "F2": "1 Ca at 2.25 Å, 1 Sr at 2.39 Å and 4 Cs (1 at 3.29, 2 at 3.31 and 1 at 3.32 Å)"}, "shortest_distances_of_other_pairs_Å": {"Cs–Sr": 3.98}, "lowest_mixture_of_other_formulas": [{"formula": "Cs2CaF4", "space_group": "I4/mmm", "share_of_atoms": 0.467, "formation_energy_eV_per_atom": -3.493, "structure_is_from": "the Materials Project"}, {"formula": "SrF2", "space_group": "Fm-3m", "share_of_atoms": 0.4, "formation_energy_eV_per_atom": -4.24, "structure_is_from": "the Materials Project"}, {"formula": "CsF", "space_group": "Fm-3m", "share_of_atoms": 0.133, "formation_energy_eV_per_atom": -2.856, "structure_is_from": "the Materials Project"}], "energy_above_that_mixture_meV_per_atom": 13}, "structure": {"cell": {"a": 6.612, "c": 8.107}, "sites": [["Cs", "1a", 0, 0, 0], ["Cs", "2d", "1/3", "2/3", 0.3339], ["Sr", "2d", "1/3", "2/3", 0.8253], ["Ca", "1b", 0, 0, 0.5], ["F", "3e", 0.5, 0, 0], ["F", "6i", 0.1609, 0.8391, 0.6589]], "relaxed_in": "r²SCAN", "before_relaxation": {"source": "a calculated one from the Alexandria database", "space_group": "P-3m1", "cell": {"a": 6.704, "c": 8.214}, "sites": [["Cs", "1a", 0, 0, 0], ["Cs", "2d", "1/3", "2/3", 0.3332], ["Sr", "2d", "1/3", "2/3", 0.8263], ["Ca", "1b", 0, 0, 0.5], ["F", "3e", 0.5, 0, 0], ["F", "6i", 0.1611, 0.8389, 0.6589]]}}, "notes_on_the_results": {"notes": ["Through its 6 F, Sr shares corners with 3 Sr (Sr–F–Sr 180°) and 3 Ca. Through its 6 F, Ca shares corners with 6 Sr. That count leaves out Cs.", "No moments survive from a start with parallel spins.", "The band gap is indirect, from A to Γ. The least direct gap lies at Γ."]}, "run_times": {"relaxation_and_ground_state": ["The learned potential PET-MAD, first guess at the structure, which DFT may not use (15 atoms): 11 s on 4 vCPUs (AMD EPYC).", "r²SCAN single point, 2 runs (15 atoms): 19 s (36 k-points, spin-polarised) and 20 s (144 k-points) on 4 vCPUs (Intel Xeon).", "r²SCAN relaxation (15 atoms, 36 k-points, 4 steps): 12 s on 4 vCPUs (Intel Xeon).", "r²SCAN single point with band energies (15 atoms, 36 k-points, bands at 46 k-points): 10 s on 16 vCPUs (Intel Xeon).", "r²SCAN single point with band energies (15 atoms, 36 k-points, bands at 31 k-points): 22 s on 4 vCPUs (Intel Xeon).", "Together these used 8.3 vCPU-minutes."]}}